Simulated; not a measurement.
{"formula": "CoRuIr2O8", "space_group": "Cmmm", "property": "plasma frequency and Fermi velocity", "method": {"name": "r²SCAN+U (U = 2.3 eV on Co)", "program": "The DFT code and BoltzTraP2 26.3.1", "known_error": "In our tests on 28 metals, its plasma frequencies missed the measured ones by 13% in the median and were mostly too high, most of all in the magnets Fe and FeSn, at 1.7 and 2.6 times the measured."}, "notes": ["BoltzTraP2 interpolated the bands from 2475 irreducible k-points. The sums over the Fermi surface are at 300 K, without spin–orbit coupling. The plasma frequency is Drude's, unscreened. All electrons are taken to have one mean free path λ, which isn't calculated. Correlations that make electrons heavier are left out.", "These figures depend on the U, and this method can leave a real Mott insulator metallic.", "These are the figures of the magnetic order that is given, and can change much with that order.", "The remaining notes are on the crystal's structure and ground state.", "The magnetic orders were compared without spin–orbit coupling, which is strong on Ru and Ir, and can change which is lowest.", "r²SCAN+U can choose the wrong magnetic order, or give one to a crystal that really has none."], "caution": "Some of these results are doubtful; see the notes after them.", "structure": {"cell": {"a": 6.325, "b": 6.389, "c": 6.233}, "sites": [["Co", "2a", 0, 0, 0], ["Ru", "2d", 0, 0, 0.5], ["Ir", "4l", 0, 0.5, 0.2485], ["O", "4i", 0, 0.3088, 0], ["O", "4j", 0, 0.3076, 0.5], ["O", "8o", 0.1984, 0, 0.2603]], "relaxed_in": "r²SCAN+U (U = 2.3 eV on Co)", "starting_structure": "a calculated one from the Alexandria database"}, "values": {"plasma_frequency_eV": 0.7, "rms_fermi_velocity_1e5_m_per_s": 1.42, "resistivity_times_mean_free_path_1e-16_ohm_m2": 160, "lowest_plasma_frequency_eV": 0.45, "highest_plasma_frequency_eV": 0.96, "resistivity_times_mean_free_path_along_best_axis_1e-16_ohm_m2": 98.9, "resistivity_times_mean_free_path_along_worst_axis_1e-16_ohm_m2": 349}, "ground_state": {"method": "r²SCAN+U", "program": "dft", "energy_above_hull_meV_per_atom": 0, "magnetic_order": "antiferromagnetic"}, "notes_on_the_results": {"notes": ["The plasma frequency is 0.96 eV along a, 0.58 along b and 0.45 along c, with a root mean square of 0.70. On their own k-mesh, these sums have 0.097 states per eV and atom at the Fermi level.", "The resistivity times λ is 98.9 × 10⁻¹⁶ Ω m² along a, 173 along b and 349 along c, with a harmonic mean of 160.", "In this method it has few carriers, whose number rests on a slight overlap of the bands, so these figures are only rough.", "The remaining notes are on the crystal's structure and ground state.", "The crystal comes out as a metal with its U, which suits insulators: a U favours moments, and an order of charges or orbitals that would open a gap can be missed.", "Spin–orbit coupling takes the ground state's density of states at the Fermi level from 0.14 to 0.32 per eV per atom."]}, "run_times": {"this_property": ["r²SCAN+U single point with band energies, 14 runs (24 atoms, 384 k-points, spin-polarised): from 60 s (bands at 60 k-points) to 3.6 min (bands at 495 k-points) on 16 vCPUs (AMD EPYC), summing to 38 min.", "BoltzTraP2, band interpolation and Boltzmann transport, 5 runs (24 atoms, 14 bands): from 4 s (60 irreducible k-points) to 37 s (2,475 irreducible k-points) on 4 vCPUs (AMD EPYC), summing to 60 s.", "Together these used 10 vCPU-hours."]}}